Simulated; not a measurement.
{"formula": "DyCo2B2", "space_group": "I4/mmm", "property": "Bader charges", "method": {"name": "r²SCAN, with Bader's analysis of the density", "program": "our DFT code", "known_error": "In our tests on ten compounds of lanthanides with 4f in the core, our DFT code's charge on the lanthanide was 0.03 to 0.08 e higher than VASP's, and no other element's differed by more."}, "notes": ["A Bader charge is not an oxidation state: in a salt it's usually smaller, and in an alloy it also counts how the atoms share the space.", "Our own script averages the atoms' charges, and gives any maximum of the density on a bond between two like atoms of a non-metal or metalloid to those atoms.", "Electrons between the atoms, as in an electride, count as an atom's unless the density has a maximum there.", "The remaining notes are on the crystal's structure and ground state.", "Dy is calculated as trivalent, with its 4f electrons held in the core, so their moment and levels are left out. Its PAW file is pslibrary's, regenerated with an added f projector that was set by agreement with VASP."], "caution": "The crystal's structure or ground state is in some doubt; see the notes after the results.", "values": {"mean_charges_e": {"Dy": 1.67, "Co": -0.21, "B": -0.62}, "mean_basin_volumes_Å3": {"Dy": 14.8, "Co": 11.1, "B": 10.6}}, "structure": {"cell": {"a": 3.529, "c": 9.35}, "sites": [["Dy", "2a", 0, 0, 0], ["Co", "4d", 0, 0.5, 0.25], ["B", "4e", 0, 0, 0.3464]], "relaxed_in": "r²SCAN", "starting_structure": "a calculated one from the Materials Project"}, "ground_state": {"method": "r²SCAN", "program": "our DFT code", "energy_above_hull_meV_per_atom": 0, "magnetic_order_without_4f_moments": "none"}, "notes_on_the_results": {"notes": ["The remaining notes are on the crystal's structure and ground state.", "Learned potentials relaxed some other structures of this formula and put them higher, and DFT didn't calculate them, so one may still be lower."]}, "run_times": {"this_property": ["Our DFT code, r²SCAN single point with Bader charges (5 atoms, 1,600 k-points): 35 s on 4 vCPUs (Intel Xeon)."]}}